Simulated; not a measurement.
{"material": "amorphous SiO₂/largely crystalline HfO₂ with an oxide layer of 75% Sn and 25% Sr", "family": "dipole layers between amorphous silica and largely crystalline hafnia", "design": {"dopant": "Sr", "codopant": "Sn", "share": 75}, "added_cations_1e14_per_cm2": {"Sn": 5.44, "Sr": 1.81}, "method": "Learned potentials made this structure. NEP89 quenched the two films, and PET-MAD relaxed them, and then, with every mass set to 25 u, melted the middle of the stack at 5000 K, held it at 3200 K for 4.5 ps, cooled it to 1400 K in 9 ps and then to 100 K, and relaxed it. r²SCAN at 500 eV (PAW, Γ point, dipole correction) then relaxed it for up to 12 steps, towards 0.12 eV/Å. Atoms tagged 0 stayed where the potentials put them, and those tagged 2 moved as one body. The undoped stacks' and crystalline oxides' values were calculated beforehand in the DFT code, with the same PAW files. A threshold shift is the vacuum step of a blank, which is the same stack with a layer of HfO₂, less this stack's.", "check_against_measurements": "This method missed its check: for six elements, differences between mean shifts were 0.32 V off, where 0.25 was allowed and predicting no change gives 0.44. That supports a large change's direction, and not its size. The other quantities are unchecked. No measured shift was compared for Sn. Measured with Sr alone, in other stacks: the most negative of five caps of unknown dose (Kirsch et al., Applied Physics Letters, 2008), whose shifts were 0.25 to 0.6 V in size (Sivasubramani et al., VLSI Symposium 2007).", "limits": "There is no silicon channel, gate metal or fixed charge, and the layer was put at the interface by hand. The potentials have no explicit long-range electrostatics. PET-MAD's energies favour large dipoles more than r²SCAN's do, so it probably exaggerates differences between layers. The slab's free faces can set its gap. The melt's height is fixed by an assumed volume for each oxide, which the added thickness mostly repeats.", "note": "This is one small glass. Its step scatters from glass to glass by 0.6 to 1.2 V, depending on the layer, so only the mean of many is a prediction. A state's shares are as the DFT code divides it among the atoms, and another division would give other shares.", "zero_of_the_shifts": "The blank only adds HfO₂ to HfO₂, which should shift nothing, yet its vacuum step lies 0.26 ± 0.05 V from that of the stack with no layer, for an unknown cause. So the zero of these shifts is unsure by about that much, and those from the blank were mostly more negative than the measured ones.", "threshold_shift_of_all_cells_V": {"mean": -0.288, "standard_error": 0.073, "cells": 123, "mean_from_the_stack_with_no_layer": -0.022}, "left_out_of_the_mean_because": "the gap was under 0.2 eV", "r2SCAN": {"vacuum_step_hafnia_less_silica_eV": -1.46, "slab_gap_eV": 0.031, "highest_filled_state_shares": {"Si": 0.05, "O": 0.91, "Hf": 0.0, "Sn": 0.04, "Sr": 0.0}, "lowest_empty_state_shares": {"Si": 0.01, "O": 0.57, "Hf": 0.02, "Sn": 0.4, "Sr": 0.0}, "threshold_shift_V": -0.845, "largest_force_left_eV_per_angstrom": 0.096, "dopants": {"Sn": {"effective_coordination_number": 4.54, "oxygen_bond_angstrom": 2.003, "share_of_its_oxygens_on_Si": 0.57, "share_of_its_oxygens_on_Hf": 0.39}, "Sr": {"effective_coordination_number": 6.55, "oxygen_bond_angstrom": 2.621, "share_of_its_oxygens_on_Si": 0.47, "share_of_its_oxygens_on_Hf": 0.67}}, "Si_O_Si_bridges": 40, "oxygens_on_one_Si": 16, "O_O_bonds": 0}, "structure_from_the_learned_potentials": {"cell_angstrom": [10.5, 10.5, 29.0], "elements": "Si O Si Si Si O O Si O O Si O O O O O Si O Si O O O O Si O Si Si O O O O Si O O O Si Si Si O O O Si Si Si Si O Si O O O O O O Si O O Si O O O O O O O O O Si O O Si O O Hf Hf O O O O Hf O Hf O O O O O O O Hf O O O O Hf Hf O O O Hf Hf O O Hf Hf O O O Hf O O O O O O O Hf Hf O Hf O O O O O O O O Hf O Hf O Hf Hf O O Hf O Hf O Hf O Hf Hf O Sn Sn Sr Sn O O O O O O O O O Sr O O O Sn O O Sn Sn", "tags": "0001010000011000011101010110001101000011101101101010110000110100111010112122212111221112112122221221222122112211222122111122111212112112212211111111111111111111111111", "positions_angstrom": [[4.517, 4.554, 6.046], [3.075, 4.313, 6.74], [4.161, 9.939, 6.064], [6.222, 9.09, 12.24], [8.043, 7.101, 6.129], [4.153, 0.794, 10.122], [4.951, 3.144, 5.39], [3.866, 0.668, 8.544], [1.1, 3.578, 8.407], [8.564, 9.489, 8.495], [5.426, 1.963, 6.407], [7.035, 8.202, 13.282], [8.726, 10.158, 15.297], [9.339, 2.092, 8.135], [1.422, 2.11, 6.299], [8.844, 5.83, 5.533], [1.598, 0.598, 6.88], [6.792, 6.403, 15.643], [3.04, 0.802, 11.321], [9.351, 6.615, 12.768], [9.036, 8.365, 6.191], [8.959, 0.702, 10.504], [6.899, 2.22, 6.973], [5.255, 0.988, 16.681], [2.257, 0.732, 8.358], [7.059, 5.308, 10.661], [8.485, 9.681, 10.144], [7.51, 6.721, 7.627], [4.508, 1.939, 7.761], [8.569, 0.456, 6.238], [8.443, 6.11, 10.364], [1.846, 6.066, 10.023], [5.689, 4.797, 7.153], [2.99, 7.154, 10.45], [2.621, 10.382, 5.844], [6.006, 6.187, 7.926], [9.541, 4.578, 6.248], [8.461, 1.982, 6.754], [4.926, 8.388, 11.597], [5.986, 5.854, 9.53], [0.505, 6.52, 10.804], [9.264, 9.726, 7.028], [1.228, 3.334, 11.291], [9.538, 6.972, 11.216], [1.624, 3.633, 6.854], [0.691, 9.412, 16.228], [9.958, 9.16, 15.113], [5.227, 0.574, 5.592], [6.652, 5.479, 12.211], [0.638, 4.596, 5.989], [9.414, 8.548, 10.804], [5.017, 7.252, 7.205], [1.73, 6.054, 8.455], [3.329, 8.217, 11.598], [9.304, 4.631, 7.882], [4.519, 5.859, 5.056], [5.155, 7.275, 5.578], [0.322, 10.137, 7.072], [2.86, 7.577, 12.998], [2.635, 9.728, 11.478], [6.736, 7.377, 5.194], [2.114, 4.559, 10.76], [4.384, 8.617, 5.157], [4.37, 9.854, 7.703], [0.347, 9.248, 13.748], [10.154, 3.34, 10.425], [4.425, 0.535, 13.876], [8.979, 3.137, 5.732], [10.221, 2.134, 15.647], [10.008, 3.449, 8.767], [3.687, 1.396, 12.701], [7.321, 3.676, 10.35], [3.681, 2.874, 22.424], [1.914, 6.532, 19.747], [8.924, 1.464, 21.939], [3.683, 1.502, 23.898], [1.934, 3.992, 22.122], [3.167, 3.776, 16.283], [0.182, 2.878, 22.42], [7.161, 2.636, 20.342], [3.635, 9.126, 18.614], [8.398, 4.778, 14.746], [5.429, 1.464, 21.938], [3.679, 6.762, 23.869], [8.62, 2.389, 13.178], [1.808, 2.674, 18.307], [7.035, 0.179, 19.669], [1.936, 9.249, 22.11], [5.57, 6.451, 19.479], [5.238, 7.871, 18.214], [7.181, 4.323, 23.943], [4.924, 2.091, 17.881], [3.678, 4.32, 23.944], [0.184, 8.132, 22.39], [5.429, 5.47, 23.508], [8.93, 3.989, 22.128], [0.153, 0.168, 20.052], [3.687, 9.558, 23.928], [8.934, 0.208, 23.516], [0.256, 6.346, 16.54], [5.429, 3.99, 22.132], [0.183, 4.322, 23.937], [7.184, 8.129, 22.395], [3.695, 3.9, 18.175], [0.18, 6.762, 23.862], [5.427, 6.717, 21.916], [5.438, 4.888, 17.89], [8.949, 6.736, 19.78], [5.438, 9.247, 22.113], [1.933, 6.722, 21.912], [3.873, 0.149, 19.918], [4.309, 10.221, 17.024], [7.178, 1.504, 23.9], [0.185, 9.56, 23.928], [0.183, 1.503, 23.889], [8.799, 1.154, 19.813], [3.685, 8.13, 22.392], [7.178, 6.762, 23.871], [5.549, 1.447, 19.865], [10.492, 5.371, 19.992], [1.95, 10.487, 18.285], [9.148, 10.406, 17.98], [8.925, 6.719, 21.913], [7.188, 9.559, 23.934], [9.137, 2.426, 18.289], [1.954, 7.941, 18.289], [0.2, 7.989, 20.267], [1.933, 5.47, 23.501], [1.513, 5.329, 17.996], [7.178, 2.876, 22.425], [0.234, 2.675, 20.344], [7.355, 4.824, 16.828], [8.931, 5.47, 23.503], [0.666, 4.863, 15.154], [7.197, 7.7, 20.304], [5.436, 0.208, 23.517], [1.937, 1.466, 21.937], [0.115, 3.843, 18.647], [8.934, 9.247, 22.111], [1.937, 0.208, 23.514], [3.644, 5.442, 19.593], [1.975, 1.326, 19.841], [0.279, 9.301, 18.517], [9.626, 7.567, 18.022], [7.644, 6.371, 13.775], [8.554, 1.342, 16.533], [7.314, 8.555, 16.905], [8.454, 2.395, 11.291], [3.249, 10.097, 14.507], [0.77, 3.423, 12.814], [7.487, 5.753, 18.786], [7.037, 9.573, 10.898], [9.444, 4.934, 17.271], [4.813, 1.475, 15.158], [6.744, 0.424, 16.771], [1.846, 1.86, 10.987], [3.59, 7.884, 20.296], [2.023, 1.318, 16.171], [9.507, 7.6, 15.391], [7.346, 2.946, 16.326], [5.699, 10.356, 13.164], [2.047, 8.537, 14.479], [2.079, 6.939, 15.631], [3.696, 2.717, 20.201], [9.872, 3.562, 14.283], [2.751, 4.989, 14.64]]}, "structure_after_r2SCAN": {"cell_angstrom": [10.5, 10.5, 29.0], "elements": "Si O Si Si Si O O Si O O Si O O O O O Si O Si O O O O Si O Si Si O O O O Si O O O Si Si Si O O O Si Si Si Si O Si O O O O O O Si O O Si O O O O O O O O O Si O O Si O O Hf Hf O O O O Hf O Hf O O O O O O O Hf O O O O Hf Hf O O O Hf Hf O O Hf Hf O O O Hf O O O O O O O Hf Hf O Hf O O O O O O O O Hf O Hf O Hf Hf O O Hf O Hf O Hf O Hf Hf O Sn Sn Sr Sn O O O O O O O O O Sr O O O Sn O O Sn Sn", "tags": "0001010000011000011101010110001101000011101101101010110000110100111010112122212111221112112122221221222122112211222122111122111212112112212211111111111111111111111111", "positions_angstrom": [[4.517, 4.554, 6.046], [3.075, 4.313, 6.74], [4.161, 9.939, 6.064], [6.129, 9.253, 12.112], [8.043, 7.101, 6.129], [4.098, 0.803, 10.129], [4.951, 3.144, 5.39], [3.866, 0.668, 8.544], [1.1, 3.578, 8.407], [8.564, 9.489, 8.495], [5.426, 1.963, 6.407], [7.063, 8.469, 13.135], [8.659, 10.489, 14.97], [9.339, 2.092, 8.135], [1.422, 2.11, 6.299], [8.844, 5.83, 5.533], [1.598, 0.598, 6.88], [6.703, 6.696, 15.51], [2.887, 0.865, 11.222], [9.355, 6.59, 12.647], [9.036, 8.365, 6.191], [8.833, 0.761, 10.502], [6.899, 2.22, 6.973], [5.14, 1.272, 16.429], [2.257, 0.732, 8.358], [6.97, 5.423, 10.663], [8.378, 9.739, 10.105], [7.51, 6.721, 7.627], [4.508, 1.939, 7.761], [8.569, 0.456, 6.238], [8.373, 6.155, 10.286], [1.789, 6.153, 9.891], [5.689, 4.797, 7.153], [2.937, 7.249, 10.305], [2.621, 10.382, 5.844], [6.006, 6.187, 7.926], [9.541, 4.578, 6.248], [8.461, 1.982, 6.754], [4.793, 8.47, 11.667], [5.898, 5.926, 9.527], [0.435, 6.67, 10.6], [9.264, 9.726, 7.028], [1.17, 3.443, 11.23], [9.471, 7.03, 11.104], [1.624, 3.633, 6.854], [0.559, 9.5, 15.887], [9.783, 9.39, 14.778], [5.227, 0.574, 5.592], [6.566, 5.727, 12.189], [0.638, 4.596, 5.989], [9.252, 8.621, 10.852], [5.017, 7.252, 7.205], [1.723, 6.069, 8.325], [3.216, 8.267, 11.497], [9.304, 4.631, 7.882], [4.519, 5.859, 5.056], [5.155, 7.275, 5.578], [0.322, 10.137, 7.072], [2.625, 7.556, 12.858], [2.496, 9.778, 11.433], [6.736, 7.377, 5.194], [2.035, 4.682, 10.69], [4.384, 8.617, 5.157], [4.37, 9.854, 7.703], [0.199, 9.47, 13.417], [10.086, 3.417, 10.427], [4.33, 0.688, 13.693], [8.979, 3.137, 5.732], [10.154, 2.494, 15.484], [10.008, 3.449, 8.767], [3.483, 1.512, 12.588], [7.17, 3.775, 10.394], [3.509, 3.164, 22.098], [1.756, 6.77, 19.488], [8.752, 1.753, 21.613], [3.511, 1.791, 23.573], [1.762, 4.281, 21.796], [3.093, 4.068, 15.814], [0.01, 3.167, 22.094], [6.989, 2.887, 19.998], [3.42, 9.365, 18.297], [8.247, 4.98, 14.606], [5.258, 1.753, 21.612], [3.507, 7.051, 23.544], [8.631, 2.581, 13.086], [1.701, 2.888, 17.911], [6.85, 0.442, 19.286], [1.764, 9.538, 21.784], [5.421, 6.693, 19.224], [5.017, 8.085, 17.94], [7.01, 4.612, 23.617], [4.765, 2.389, 17.578], [3.506, 4.609, 23.618], [0.013, 8.421, 22.064], [5.258, 5.759, 23.182], [8.758, 4.278, 21.802], [-0.028, 0.477, 19.766], [3.516, 9.847, 23.602], [8.763, 0.497, 23.19], [0.134, 6.825, 16.462], [5.258, 4.279, 21.806], [0.012, 4.612, 23.611], [7.012, 8.418, 22.069], [3.492, 4.23, 17.95], [0.009, 7.051, 23.536], [5.255, 7.006, 21.59], [5.233, 5.165, 17.594], [8.772, 6.965, 19.501], [5.267, 9.536, 21.787], [1.762, 7.011, 21.586], [3.683, 0.408, 19.582], [4.222, 10.492, 16.812], [7.007, 1.793, 23.574], [0.014, 9.849, 23.602], [0.012, 1.792, 23.564], [8.581, 1.458, 19.508], [3.514, 8.419, 22.066], [7.007, 7.052, 23.545], [5.364, 1.698, 19.552], [10.393, 5.664, 19.61], [1.754, 10.698, 17.97], [8.994, 10.705, 17.664], [8.754, 7.008, 21.587], [7.016, 9.848, 23.608], [8.99, 2.733, 17.994], [1.644, 8.101, 17.926], [0.015, 8.258, 19.955], [1.761, 5.759, 23.175], [1.533, 5.495, 17.68], [7.007, 3.165, 22.099], [0.149, 2.993, 19.997], [7.211, 5.077, 16.626], [8.759, 5.759, 23.177], [0.492, 5.326, 14.904], [7.034, 7.977, 19.941], [5.265, 0.497, 23.191], [1.766, 1.755, 21.611], [0.014, 4.08, 18.295], [8.762, 9.536, 21.785], [1.765, 0.497, 23.188], [3.508, 5.693, 19.39], [1.814, 1.587, 19.524], [0.068, 9.595, 18.293], [9.359, 7.908, 17.74], [7.638, 6.65, 13.689], [8.431, 1.636, 16.227], [7.1, 8.885, 16.791], [8.314, 2.462, 11.232], [3.246, 10.15, 14.34], [0.844, 3.619, 12.8], [7.319, 5.88, 18.608], [6.856, 9.645, 10.702], [9.369, 5.336, 17.025], [4.63, 1.709, 14.92], [6.626, 0.708, 16.41], [1.717, 1.947, 10.881], [3.333, 8.178, 19.959], [1.925, 1.545, 15.854], [9.317, 7.834, 15.08], [7.184, 3.202, 16.106], [5.626, 10.58, 12.962], [1.868, 8.784, 14.206], [2.08, 7.234, 15.455], [3.515, 3.01, 19.838], [9.782, 3.885, 14.098], [2.447, 5.433, 14.588]]}, "run_times": ["melt and quench of 2 cells with the learned potential PET-MAD, 64 runs (166 atoms): 2,169 to 5,450 s each on 4 vCPUs (AMD EPYC, Intel Xeon).", "r²SCAN relaxation, 127 runs (166 atoms): 110 to 1,096 s each on 16 vCPUs (AMD EPYC, Intel Xeon).", "HSE06 single point, 4 runs (166 atoms): 696 to 1,161 s each on 16 vCPUs (Intel Xeon)."]}